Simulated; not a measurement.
{"formula": "KU(BO3)2", "space_group": "R-3", "property": "magnetic ground state among collinear orders", "method": {"name": "r²SCAN+U (U = 1 eV on uranium)", "program": "dft", "known_error": "On oxides and halides of Ce and uranium we have tested it on only two measured magnets, which are too few to give its error."}, "notes": ["The moments are spins alone, and a site's is that within a sphere whose radius is about 0.4 of its atom's shortest bond.", "The values with spin–orbit coupling rest on a further run, with no atom moved and the spins started along c. All the others leave it out. A small change in an actinide's spin doesn't show that the coupling matters little.", "The moments on uranium are the spins alone, without the orbital moment, which opposes the spin and is usually as large or larger. The real moments on uranium, and their order, may be quite different, or they may vanish.", "In our tests on UO₂, CeO₂ and CeF₃, the gap in r²SCAN+U was about 1 to 3 eV too narrow (against the measured gaps in Chen and Kaltsoyannis, J. Phys. Chem. C 126, 11426, 2022; Lukens et al., Chemical Science, 2023; and Itoh et al., Journal of Luminescence, 2009).", "With spin–orbit coupling a gap in r²SCAN+U is usually too narrow, so it needn't be nearer the real one than the gap without."], "caution": "Some of these results are doubtful; see the notes after them.", "structure": {"cell": {"a": 5.259, "c": 17.588}, "sites": [["K", "3a", 0, 0, 0], ["U", "3b", 0, 0, 0.5], ["B", "6c", 0, 0, 0.237], ["O", "18f", 0.0433, 0.4495, 0.9042]], "relaxed_in": "r²SCAN+U (U = 1 eV on uranium)", "starting_structure": "a calculated one from the Alexandria database"}, "values": {"magnetic_order": "ferromagnetic", "kind_of_order_is_decided_in_this_method": false, "net_moment_μB_per_formula_unit": 1.0, "magnetisation_T": 0.083, "site_moments_μB": {"U": 0.91}, "with_spin_orbit": {"sizes_of_spin_moments_μB": {"U": 0.84}, "net_spin_moment_μB_per_formula_unit": 0.93}, "without_it_on_the_same_k_points": {"sizes_of_spin_moments_μB": {"U": 0.91}, "net_spin_moment_μB_per_formula_unit": 1.0}, "list_of_orders": [{"order": "spins opposed in 2/3 of the U–U pairs at 5.26 Å and 1/3 at 6.60 Å", "energy_meV_per_magnetic_atom": -0.1}, {"order": "spins opposed in 2/3 of the U–U pairs at 5.26 Å and 2/3 at 6.60 Å", "energy_meV_per_magnetic_atom": 0.0}, {"order": "spins opposed in none of the U–U pairs at 5.26 Å and all at 6.60 Å", "energy_meV_per_magnetic_atom": 0.0}, {"order": "parallel spins", "energy_meV_per_magnetic_atom": 0}]}, "ground_state": {"method": "r²SCAN+U", "program": "dft", "energy_above_hull_meV_per_atom": 27}, "notes_on_the_results": {"notes": ["By their coarse meshes of k-points, the list's energies can be several meV off.", "The lowest orders that were compared lie within 1 meV per magnetic atom of each other, so in this method the crystal would order only below about 10 K, if at all, unless other pairs of spins couple more strongly.", "The magnetic order is undecided, since the lowest states are too close to rank with confidence. One of them has opposed spins and no net moment, and the values are for another.", "No state is clearly lower than this one, of those found from five collinear starts. The list's distances and energies, per U, are from rougher runs with fewer k-points, on the structure relaxed from parallel spins. With the full k-points, and relaxed only where that promised a gain, the best other state lies 0.1 meV per U lower. That is so slight that parallel spins are shown by convention. The gap depends on the order: in r²SCAN+U and on the same k-points, another state, with opposed spins and no net moment, has a gap that is 0.19 eV wider. The list leaves out the state without moments, which lies at +893.", "The electrons with a U may settle in several states, and this is the lowest that a search found in this cell."]}}